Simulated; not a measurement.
{"formula": "Np2PON", "space_group": "P3m1", "property": "band gap", "method": {"name": "HSE06, without phonons or spin–orbit coupling", "program": "dft", "known_error": "We have no test on such magnets, and in our tests on four magnetic dioxides of actinides HSE06 missed the measured gap by 0.3 eV on average."}, "notes": ["The least direct gap is taken within one spin.", "Spin–orbit coupling, which is left out, splits the 5f bands of neptunium, and may change this gap markedly.", "HSE06's band edges were sought on its k-mesh, at points where the ground state's bands lie at or near their edges, and where its own levels pointed to a narrower gap. So a place that symmetry doesn't fix is usually taken from those bands, and is only rough.", "HSE06 with spin–orbit coupling isn't set up here for magnets.", "Coordinates of k are in the reciprocal axes of the conventional cell.", "The remaining notes are on the crystal's structure and ground state.", "A partly filled 5f shell has several states in r²SCAN, and a calculation can end in one that is up to 0.1 eV per atom above the lowest, with another gap and another ranking of the magnetic orders.", "The ground state's moments on neptunium are the spins alone, without the orbital moments that spin–orbit coupling brings. The real moments on neptunium, and their order, may be quite different, or they may vanish.", "r²SCAN puts the filled 5f levels of neptunium too high and the empty ones too low, so the real gap may be much wider than r²SCAN's.", "The ground state's two gaps alone don't show whether spin–orbit coupling has inverted the bands.", "r²SCAN can choose the wrong magnetic order, or give one to a crystal that really has none."], "caution": "Some of these results are doubtful; see the notes after them.", "structure": {"cell": {"a": 3.839, "c": 6.611}, "sites": [["Np", "1a", 0, 0, 0], ["Np", "1b", "1/3", "2/3", 0.446], ["P", "1c", "2/3", "1/3", 0.7191], ["O", "1a", 0, 0, 0.3528], ["N", "1b", "1/3", "2/3", 0.0966]], "relaxed_in": "r²SCAN", "starting_structure": "a guess, made by putting other elements into another crystal's structure, and relaxing or resizing it with learned potentials"}, "values": {"band_gap_eV": 1.31, "gap_type": "indirect", "valence_top_at": "near k = (0, 0, 0.25)", "conduction_bottom_at": "K", "least_direct_gap_eV": 1.52, "least_direct_gap_at": "A", "band_gap_with_spin_orbit_eV": null}, "ground_state": {"method": "r²SCAN", "program": "dft", "energy_above_hull_meV_per_atom": 0, "band_gap_eV": 0.09, "band_gap_with_spin_orbit_eV": 0.06, "magnetic_order": "ferromagnetic"}, "notes_on_the_results": {"notes": ["Both edges belong to the majority spin.", "HSE06's state is the lower of two that were found with the d or f orbitals filled differently, by 2 meV per atom."]}, "run_times": {"this_property": ["HSE06 single point, 2 runs (5 atoms, 144 k-points, spin-polarised): 46 to 91 s each on 16 vCPUs (AMD EPYC).", "PBEsol+U single point, 2 runs (5 atoms, 36 k-points, spin-polarised): 10 to 14 s each on 4 vCPUs (Intel Xeon).", "PBEsol+U search for the lowest filling of the orbitals (5 atoms, 36 k-points, spin-polarised, light settings): 80 s on 4 vCPUs (Intel Xeon).", "Together these used 43 vCPU-minutes."]}}